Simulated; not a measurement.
{"formula": "Pb3Zr2TiO9", "space_group": "Cm", "property": "electronic permittivity and Born charges", "method": {"name": "HSE06 perturbation theory, with the ions held, on the structure from r²SCAN", "program": "dft", "known_error": "In our tests of HSE06 on 19 crystals without moments, the electronic permittivity was typically 2% from the measured one, and at worst 35% too low."}, "notes": ["Those differ slightly, which adds to the error of any difference between the runs, and can by itself fail a check.", "The indices and the reflectance, at normal incidence, hold well below the gap and above the vibrations, and the polarisability is by Clausius and Mossotti's relation. A single permittivity is a mean over directions, and the single index and the reflectance follow from the mean electronic permittivity. The principal indices are listed lowest first, and the birefringence is their spread.", "Tensors have x along a and y in the plane of a and b, and a Born tensor is that of the atom at its site's listed position, with a row for each direction of the field. An element's sites are numbered in the structure's order.", "The structure's stability wasn't tested in HSE06.", "The values leave out spin–orbit coupling.", "The remaining notes are on the crystal's structure and ground state.", "In a wide-gap oxide of Ti, V, Nb, Ta, Mo or W, the gap in r²SCAN is typically 0 to 15% below the measured edge of absorption, by our tests.", "With spin–orbit coupling a gap in r²SCAN is usually too narrow, so it needn't be nearer the real one than the gap without."], "caution": "Some of these results are doubtful; see the notes after them.", "structure": {"cell": {"a": 5.765, "b": 17.286, "c": 4.225, "beta": 90.87}, "sites": [["Pb", "2a", 0, 0, 0], ["Pb", "4b", -0.0113, 0.3424, -0.0102], ["Zr", "4b", 0.0229, 0.166, 0.4331], ["Ti", "2a", 0.5265, 0, 0.453], ["O", "2a", 0.5393, 0, 0.8726], ["O", "4b", 0.0571, 0.1599, 0.9064], ["O", "4b", 0.2774, 0.4212, 0.3702], ["O", "4b", 0.3041, 0.2434, 0.3782], ["O", "4b", 0.299, 0.0799, 0.3712]], "relaxed_in": "r²SCAN", "starting_structure": "a calculated one from the Materials Project"}, "values": {"electronic_permittivity": 5.34, "refractive_index": 2.31, "principal_refractive_indices": [2.274, 2.326, 2.333], "birefringence": 0.059, "reflectance_below_the_gap": 0.157, "electronic_polarisability_Å3_per_formula_unit": 29.7, "electronic_permittivity_tensor": [[5.37, 0, 0.12], [0, 5.41, 0], [0.12, 0, 5.25]], "born_charges_e": [{"site": "Pb1", "mean": 3.47, "tensor": [[3.72, 0, 0], [0, 3.59, 0], [0.09, 0, 3.09]]}, {"site": "Pb2", "mean": 3.41, "tensor": [[3.5, 0.17, 0.07], [0.16, 3.52, -0.02], [0.02, -0.17, 3.22]]}, {"site": "Zr", "mean": 5.8, "tensor": [[5.67, 0.03, 0.25], [-0.06, 5.97, -0.18], [0.22, -0.08, 5.74]]}, {"site": "Ti", "mean": 5.28, "tensor": [[5.34, 0, 0.33], [0, 5.31, 0], [0.35, 0, 5.21]]}, {"site": "O1", "mean": -2.8, "tensor": [[-1.93, 0, -0.31], [0, -2.07, 0], [-0.24, 0, -4.39]]}, {"site": "O2", "mean": -3.03, "tensor": [[-2.54, -0.03, -0.29], [0.01, -2.15, 0.22], [-0.3, 0.18, -4.4]]}, {"site": "O3", "mean": -3.05, "tensor": [[-3.57, 0.96, 0.07], [0.95, -3.42, 0.15], [0.08, 0.13, -2.17]]}, {"site": "O4", "mean": -3.07, "tensor": [[-3.25, -1.16, 0.06], [-1.11, -3.88, -0.36], [0.08, -0.35, -2.09]]}, {"site": "O5", "mean": -3.03, "tensor": [[-3.37, 0.93, -0.16], [0.99, -3.46, 0.4], [-0.2, 0.41, -2.25]]}]}, "ground_state": {"method": "r²SCAN", "program": "dft", "energy_above_hull_meV_per_atom": 27, "magnetic_order": "none"}, "notes_on_the_results": {"notes": ["The field's k-mesh was a little too coarse. So HSE06's response is corrected by two thirds of the change that r²SCAN shows from that mesh to a converged one, since HSE06's electronic permittivity changed by about that share in our tests. Uncorrected, the mean electronic permittivity is 5.21."]}, "run_times": {"this_property": ["HSE06 single point (15 atoms, 12 k-points): 15 s on 16 vCPUs (AMD EPYC).", "HSE06 DFPT permittivity and Born charges with their ground state (15 atoms, 12 k-points): 5.1 min on 16 vCPUs (AMD EPYC).", "r²SCAN DFPT permittivity and Born charges with their ground state (15 atoms, 12 k-points): 87 s on 4 vCPUs (AMD EPYC).", "r²SCAN DFPT permittivity and Born charges with their ground state (15 atoms, 48 k-points, further k-points of its own for the field's response): 14 s on 16 vCPUs (AMD EPYC).", "Together these used 95 vCPU-minutes."]}}